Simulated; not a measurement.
{"step": "SiCl2CH3* → SiClCH3* + Cl*", "face": "C54-TiSi₂(111)", "about": "Part of a network of reactions for the thermal atomic layer deposition of TiSi2 on itself. The slab was cut from the crystal at rev-vdW-DF2's lattice (a = 4.805, b = 8.267, c = 8.541 Å), and is 6.9 Å thick, with its lowest 42% of atoms held and Si outermost. In rev-vdW-DF2 it had the lowest surface energy of 26 endings of 9 low-index faces that aren't polar, each in its smallest cell, at chemical potentials midway between those of the film's equilibria with its two neighbouring solids. In rev-vdW-DF2's tests of this slab with Cl, CO and an adatom, a finer k-mesh than the energies' moved an energy of adsorption by up to 0.01 eV (1.1%), a wider cell (where the site was the same) by 0.006 eV (0.5%), and more held layers by 0.04 eV (3.5%), where the percentages are of those energies' mean size. The film is taken to be this form of the crystal, though it may grow in another, or be amorphous.", "method": "Plane-wave PAW DFT in our DFT code. rev-vdW-DF2 made the structures and vibrations, from starts that learned potentials proposed, and r²SCAN+rVV10, optB88-vdW and RPBE are single points on those structures. optB88-vdW is close kin to rev-vdW-DF2, so their agreement shows little, and RPBE has no dispersion, so it binds large fragments too weakly. A star marks what is adsorbed. Each fragment is alone in its cell on a clean face, where a film that grows is crowded and rough. Energies are electronic, with no zero-point energy unless they say so. The slab is Ti24Si48, with its lowest 30 atoms held, in a cell of 1.36 nm² by 25 Å, with a dipole correction. Its k-mesh is 2×2 shifted for structures and 3×3 for energies, which are extrapolated from a Gaussian smearing of 0.2 eV. Each energy had a search for lower electronic states. rev-vdW-DF2's also tested for a magnet, and the other methods have spin only where it found one. Wavenumbers are with the slab held still, so by the reduced mass the stretch of a bond to one of its atoms is too low, by up to about half where that atom is much the lighter. Reactants and products are each at their lowest found, and apart, from runs that aren't among those timed here. Atoms count as bonded within 1.22 times the sum of their covalent radii plus 0.1 Å, and hollows of different stacking aren't told apart.", "search": "The learned potential PET-MAD began 18 scans and 40 guesses with the bonds half made, and refined the lowest, which it also tried at 24 other places. Another learned potential climbed from 32 copies of the lowest tops. DFT tried 4 of the lowest paths, and a lower one may exist. Moves between sites and conformers are taken to be faster than the step. One calculator jumped between all these structures, which is the likely cause of any warning on its trajectory's energy.", "known_errors": ["Against 15 barriers of small molecules on Ru, Rh, Ir and NiAl, derived from measurements (three are those of functionals that match molecular beams, one of them RPBE), the mean absolute error was 0.41 eV (46% of the mean size) in rev-vdW-DF2, 0.50 (55%) in r²SCAN+rVV10, 0.35 (39%) in optB88-vdW and 0.16 (18%) in RPBE. On average rev-vdW-DF2 put the 7 from the gas 0.56 eV (77%) too low, the 5 splittings on the surface 0.29 eV (31%) too low and the 3 recombinations 0.28 eV (22%) too high. In rev-vdW-DF2, 29 differences between them of over 0.2 eV (0.87 on average) were 58% off, and 86% had the right sign. So rev-vdW-DF2 missed our pass mark (0.2 eV and 25%, with differences under 50% off and 85% right in sign). RPBE met it. Trends between faces are barely tested. No measured case had a halogen, a precursor or a large ligand, or was on Mo or a silicide.", "A random 162 steps were searched again on PET-MAD alone, about three times as hard and from another seed. In rev-vdW-DF2 its top was over 0.1 eV lower (about 14% of a typical barrier) in 24, and that much higher in 11. Only 10 of the lower ones were converged saddles that lead to the products, and those were at most 0.5 eV lower.", "As a test of the program alone, VASP made r²SCAN+rVV10 single points on the same structures for 1099 steps of smaller fragments without spin. Its barriers differed from our DFT code's by a mean 0.004 eV (0.6% of their mean size), and by at most 0.03."], "outcome": "The top is a saddle that was converged on DFT's forces, with a negative curvature along its mode. DFT relaxations from its two sides gave the structures before and after it. Those could stop at 0.05 eV/Å, so either may be a shelf and no true minimum.", "top_above_the_reactants_eV": {"rev-vdW-DF2": 0.14, "r²SCAN+rVV10": 0.16, "optB88-vdW": 0.16, "RPBE": 0.06, "range": "0.10 eV, 77% of their mean size (0.02 eV without RPBE)"}, "reaction_energy_eV": {"rev-vdW-DF2": 0.04, "r²SCAN+rVV10": 0.0, "optB88-vdW": 0.1, "RPBE": 0.01, "range": "0.10 eV, of values near zero (0.10 eV without RPBE)", "signs": "too near zero to tell"}, "rates": {"about": "By transition-state theory, at kT/h over the highest in free energy of the top and the two sides, with no tunnelling, diffusion or count of equivalent paths. Where two fragments meet, a constant is per site, and is to be multiplied by both coverages. The adsorbate's atoms vibrate harmonically on a rigid slab, with imaginary modes and those under 50 cm⁻¹ raised to that, which understates the entropy of what is loosely bound.", "°C": [200, 300, 400], "forward": {"rev-vdW-DF2_zero_point_change_to_the_top_eV": -0.02, "rev-vdW-DF2_prefactor_over_the_top_at_300_°C_per_s": "3.8e+12", "log10_rate_constant_per_s": {"rev-vdW-DF2": [11.2, 11.5, 11.6], "r²SCAN+rVV10": [11.0, 11.3, 11.5], "optB88-vdW": [11.0, 11.3, 11.5], "RPBE": [12.1, 12.2, 12.3], "range": [1.1, 0.9, 0.8], "range_without_RPBE": [0.2, 0.2, 0.1]}}, "backward": {"rev-vdW-DF2_zero_point_change_to_the_top_eV": -0.01, "rev-vdW-DF2_prefactor_over_the_top_at_300_°C_per_s": "3.4e+12", "log10_rate_constant_per_s": {"rev-vdW-DF2": [11.5, 11.7, 11.8], "r²SCAN+rVV10": [10.9, 11.2, 11.4], "optB88-vdW": [12.0, 12.1, 12.1], "RPBE": [12.1, 12.2, 12.3], "range": [1.2, 1.0, 0.9], "range_without_RPBE": [1.1, 0.9, 0.7]}}}, "in_rev-vdW-DF2": {"apart": {"SiCl2CH3*": "Si to 1 Ti", "SiClCH3*": "Si to 2 Si and 1 Ti", "Cl*": "Cl to 1 Si and 1 Ti"}, "along_the_path": {"before": {"eV_against_the_top_on_the_structures_mesh": -0.14, "parting_Si5–Cl7_Å": 2.15, "bonded": "Si to 1 Ti"}, "top": {"eV_against_the_top_on_the_structures_mesh": 0.0, "parting_Si5–Cl7_Å": 2.92, "bonded": "Si to 1 Si and 1 Ti; Cl to 1 Si"}, "after": {"eV_against_the_top_on_the_structures_mesh": -0.01, "parting_Si5–Cl7_Å": 3.25, "bonded": "Si to 1 Si and 1 Ti; Cl to 1 Si"}}, "at_the_top": {"bonds_to_the_slab_Å": {"Si5–Ti(s)": [2.5], "Si5–Si(s)": [2.59], "Cl7–Si(s)": [2.2]}, "own_bonds_Å": {"C1–H2": 1.1, "C1–H3": 1.1, "C1–H4": 1.1, "C1–Si5": 1.88, "Si5–Cl6": 2.1}, "bader_charge_e": -0.73, "bader_charges_e": {"C1": -0.71, "H2": 0.04, "H3": 0.02, "H4": 0.03, "Si5": 1.35, "Cl6": -0.74, "Cl7": -0.71}, "work_function_eV": {"clean": 4.68, "with_it": 4.84}, "d_band_centre_of_the_bonded_atoms_when_clean_eV": 1.13, "largest_move_of_a_slab_atom_Å": 0.28, "wavenumbers_cm-1": "28i 40 54 67 102 122 155 168 196 249 277 474 671 736 778 1219 1386 1390 2941 3014 3043", "structure_Å": "C1 0.00 0.00 2.73; H2 0.52 0.20 3.67; H3 -0.40 0.94 2.32; H4 -0.84 -0.68 2.93; Si5 1.16 -0.82 1.49; Cl6 2.08 -2.33 2.62; Cl7 3.04 1.26 2.31; Ti(s) 1.28 -0.51 -0.99; Si(s) -0.37 -2.28 -0.01; Si(s) 2.60 1.46 0.17"}}, "run_times": ["a search for a fragment's poses with the learned potential PET-MAD (79 atoms): 400 s on 16 vCPUs (AMD EPYC).", "a search for a step's saddles with the learned potential PET-MAD (79 atoms): 700 s on 16 vCPUs (AMD EPYC).", "rev-vdW-DF2 search for a saddle and its ends in our DFT code, with the learned potential PET-MAD choosing the steps, 2 runs (79 atoms): 346 to 809 s each on 16 vCPUs (AMD EPYC).", "rev-vdW-DF2 relaxation of a slab in our DFT code (72 atoms): 25 s on 16 vCPUs (AMD EPYC).", "rev-vdW-DF2 single point on a slab in our DFT code, with a search for lower electronic states, 3 runs (72 to 79 atoms): 14 to 335 s each on 16 vCPUs (AMD EPYC).", "r²SCAN+rVV10 single point on a slab in our DFT code, with a search for lower electronic states, 2 runs (72 to 79 atoms): 85 to 214 s each on 16 vCPUs (AMD EPYC).", "optB88-vdW single point on a slab in our DFT code, with a search for lower electronic states, 2 runs (72 to 79 atoms): 27 to 55 s each on 16 vCPUs (AMD EPYC).", "RPBE single point on a slab in our DFT code, with a search for lower electronic states, 2 runs (72 to 79 atoms): 19 to 64 s each on 16 vCPUs (AMD EPYC, Intel Xeon).", "searches for saddles and their ends with a learned potential, and not DFT (79 atoms): 21 s on one shared H100.", "rev-vdW-DF2 force constants of an adsorbate by finite differences in our DFT code, 2 runs (79 atoms): 261 to 342 s each on 16 vCPUs (AMD EPYC)."]}